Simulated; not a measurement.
{"formula": "KLi2Bi3Se6", "space_group": "C2/m", "property": "relaxed structure and formation energy", "method": {"name": "r²SCAN+rVV10", "program": "dft"}, "notes": ["A learned potential took the relaxation's first steps, and DFT finished it. No distortion of lower symmetry was looked for, except any that an order of spins or orbitals brings, so the crystal may be unstable against one.", "The values with spin–orbit coupling rest on a further run, with no atom moved. All the others leave it out. In our tests on four compounds of Pb, formation energies lay 0.12 eV per atom below measured enthalpies on average without the coupling, and 0.03 below with it.", "The hull is built from a list of measured and predicted phases of these elements, in the same method. Most of those were relaxed by a learned potential and then loosely by DFT, which in a few left the potential's cell as it was.", "Without spin–orbit coupling, which lowers free atoms of Tl, Pb, Bi and Po, the cohesive energy is too high.", "A label such as Bi1 counts that element's sites, in the structure's order.", "Our list of phases has no other structure of this formula, so none was compared.", "Without spin–orbit coupling, the gap in r²SCAN+rVV10 of a compound of Pb, Bi or Po can be far wider than the real one, as it is in PbTe and Bi₂Te₃.", "With spin–orbit coupling a gap in r²SCAN+rVV10 is usually too narrow, so it needn't be nearer the real one than the gap without."], "structure": {"cell": {"a": 18.044, "b": 4.182, "c": 8.623, "beta": 102.98}, "sites": [["K", "2a", 0, 0, 0], ["Li", "4i", 0.3345, 0, 0.6975], ["Bi", "2c", 0, 0, 0.5], ["Bi", "4i", 0.3336, 0, 0.1713], ["Se", "4i", 0.1699, 0, 0.5992], ["Se", "4i", 0.1758, 0, 0.0979], ["Se", "4i", 0.4876, 0, 0.726]], "relaxed_in": "r²SCAN+rVV10", "before_relaxation": {"source": "a calculated one from the Alexandria database", "space_group": "C2/m", "cell": {"a": 18.221, "b": 4.227, "c": 8.898, "beta": 103.33}, "sites": [["K", "2a", 0, 0, 0], ["Li", "4i", 0.3351, 0, 0.7178], ["Bi", "2c", 0, 0, 0.5], ["Bi", "4i", 0.3346, 0, 0.1713], ["Se", "4i", 0.1695, 0, 0.6089], ["Se", "4i", 0.1764, 0, 0.0967], ["Se", "4i", 0.486, 0, 0.7213]]}}, "values": {"formation_energy_eV_per_atom": -0.829, "energy_above_hull_meV_per_atom": 32, "cohesive_energy_eV_per_atom": 3.16, "band_gap_eV": 1.36, "gap_is_direct": false, "least_direct_gap_eV": 1.52, "density_g_per_cm3": 6.04, "volume_Å3_per_atom": 26.42, "magnetic_order": "none", "formation_energy_with_spin_orbit_eV_per_atom": -0.756, "band_gap_with_spin_orbit_eV": 0.81, "least_direct_gap_with_spin_orbit_eV": 0.93, "dimensions_of_bonding": 3, "is_polar": false, "nearest_neighbours_Å": {"Li–Se": 2.72, "Bi–Se": 2.78, "K–Se": 3.09}, "neighbours": {"K": "6 Se (2 at 3.09 and 4 at 3.13 Å) [KSe₆ octahedron, angles 84 to 96°]", "Li": "6 Se (4 at 2.72 to 2.90 and 2 at 3.29 Å) [LiSe₆ octahedron, uneven bonds, angles 79 to 99°]", "Bi1": "6 Se (4 at 2.90 and 2 at 2.99 Å) [BiSe₆ octahedron]", "Bi2": "6 Se at 2.78 to 3.15 Å [BiSe₆ octahedron, uneven bonds, angles 85 to 95°]", "Se1": "3 Bi (2 at 2.89 and 1 at 2.99 Å) and 3 Li (1 at 2.90 and 2 at 3.29 Å)", "Se2": "2 Li at 2.77 Å, 3 Bi (1 at 2.78 and 2 at 3.10 Å) and 1 K at 3.09 Å", "Se3": "1 Li at 2.72 Å, 3 Bi (2 at 2.90 and 1 at 3.15 Å) and 2 K at 3.13 Å"}, "lowest_mixture_of_other_formulas": [{"formula": "LiBiSe2", "space_group": "R-3m", "share_of_atoms": 0.667, "formation_energy_eV_per_atom": -0.828, "structure_is_by_analogy": true}, {"formula": "KBiSe2", "space_group": "R-3m", "share_of_atoms": 0.333, "formation_energy_eV_per_atom": -0.928}], "energy_above_that_mixture_meV_per_atom": 32}, "notes_on_the_results": {"notes": ["Through its 6 Se, Li shares edges with 4 Li and 6 Bi, and corners with 6 Bi. Through its 6 Se, Bi1 shares edges with 4 Li and 6 Bi, and corners with 2 Li. Through its 6 Se, Bi2 shares edges with 4 Li and 6 Bi, and corners with 5 Li. That count leaves out K.", "The formation energy is relative to bcc K, bcc Li, rhombohedral Bi and trigonal Se.", "No moments survive from a start with parallel spins.", "The band gap is indirect, from a point near k = (0, 0.22, 0) to the zone-boundary point k = (1, 0, −0.5). The least direct gap lies at the zone-boundary point k = (1, 0, −0.5). Here k is in the reciprocal axes of the conventional cell."], "on_the_method": {"known_error": "On compounds with a large volume per atom in our tests, it missed measured formation enthalpies by 0.06 eV per atom and volumes by 1.7% on average. Its competing phases and elements may have used any of our builds. Put on one zero, their energies agreed within 0.13 meV per atom in nine of ten, but about one magnetic run in fifty ended in another state."}}, "run_times": {"relaxation_and_ground_state": ["The learned potential PET-MAD, first guess at the structure, which DFT may not use (12 atoms): 9 s on 4 vCPUs (AMD EPYC).", "r²SCAN+rVV10 single point, 2 runs (12 atoms): 9 s (25 k-points) and 19 s (36 k-points, spin-polarised) on 4 vCPUs (Intel Xeon).", "r²SCAN+rVV10 single point (12 atoms, 144 k-points): 10 s on 16 vCPUs (Intel Xeon).", "r²SCAN+rVV10 relaxation (12 atoms, 36 k-points, 8 steps): 14 s on 16 vCPUs (Intel Xeon).", "r²SCAN+rVV10 single point with band energies (12 atoms, 36 k-points, bands at 66 k-points): 12 s on 16 vCPUs (Intel Xeon).", "r²SCAN+rVV10 single point with band energies, 2 runs (12 atoms, 36 k-points): 13 s (bands at 13 k-points) and 17 s (bands at 15 k-points) on 4 vCPUs (Intel Xeon).", "r²SCAN+rVV10+SOC single point with band energies, 2 runs (12 atoms, 25 k-points): 17 s (with a search for the band edges over many further k-points) and 21 s (bands at 10 k-points) on 16 vCPUs (Intel Xeon).", "Together these used 24 vCPU-minutes."]}}